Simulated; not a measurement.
{"formula": "HfRhPtIn", "space_group": "I-4m2", "property": "electric field gradients and quadrupole couplings", "method": {"name": "r²SCAN", "program": "dft", "known_error": "These runs use's own PAW data, which differ from the ground state's."}, "notes": ["The gradients are for atoms at rest. Vzz is the tensor's principal value of largest size. A coupling is the size of eQVzz/h, for the isotope's tabulated quadrupole moment Q (Stone, IAEA, INDC(NDS)-0833, 2021).", "Spin–orbit coupling is left out, which can move the gradients at and beside Hf, Pt and In. In our tests it moved some heavy elements' by next to nothing, and Bi's in Bi₂Se₃ by over half.", "We haven't compared a gradient at Pt with measurement, so the known error doesn't cover it."], "caution": "Some of these results are doubtful; see the notes after them.", "structure": {"cell": {"a": 4.232, "c": 7.605}, "sites": [["Hf", "2a", 0, 0, 0], ["Rh", "2c", 0, 0.5, 0.25], ["Pt", "2d", 0, 0.5, 0.75], ["In", "2b", 0, 0, 0.5]], "relaxed_in": "r²SCAN", "starting_structure": "a calculated one from the Alexandria database"}, "values": {"sites": {"Hf": {"Vzz_1e21_V_per_m2": -4.48, "asymmetry": 0.0, "isotope": "177Hf", "quadrupole_coupling_size_MHz": 365, "highest_NQR_line_MHz": 78.1}, "Rh": {"Vzz_1e21_V_per_m2": -6.89, "asymmetry": 0.0}, "Pt": {"Vzz_1e21_V_per_m2": -7.15, "asymmetry": 0.0, "Vzz_axis": "along c"}, "In": {"Vzz_1e21_V_per_m2": 2.69, "asymmetry": 0.0, "isotope": "115In", "quadrupole_coupling_size_MHz": 50.2, "highest_NQR_line_MHz": 8.36}}}, "ground_state": {"method": "r²SCAN", "program": "dft", "energy_above_hull_meV_per_atom": 49, "magnetic_order": "none"}, "notes_on_the_results": {"notes": ["By Löwdin's projections in the DFT code, Pt's d orbitals hold 8.94 electrons, and dxy + dx²−y² − (dxz + dyz)/2 − dz² is −0.05, with z along the axis of Vzz. These counts move charge from anions to cations, so they compare only between sites with like neighbours, and to about 0.03 electron. A positive imbalance makes Vzz more positive, but uneven p orbitals, which aren't counted, often outweigh it.", "The gradient at Pt is what is left of large parts that cancel.", "At Hf, Rh and In, a coarser mesh of k-points may change the gradient by up to a quarter, or by 0.04 × 10²¹ V/m² where it is small."]}, "run_times": {"this_property": ["r²SCAN single point with electric field gradients (4 atoms, 16,000 k-points): 2.4 min on 4 vCPUs (Intel Xeon).", "r²SCAN single point with electric field gradients on a coarser k-mesh as a check (4 atoms, 19×19×19 k-mesh): 92 s on 4 vCPUs (Intel Xeon).", "r²SCAN single point (4 atoms, 3,456 k-points): 36 s on 4 vCPUs (AMD EPYC).", "Together these used 18 vCPU-minutes."]}}